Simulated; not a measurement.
{"formula": "Ag5Au3", "space_group": "Cmmm", "property": "relaxed structure and formation energy", "method": {"name": "r²SCAN", "program": "dft", "known_error": "On alloys and other crystals with few anions or none in our tests, it missed measured formation enthalpies by 0.05 eV per atom and volumes by 1.5% on average. Its competing phases and elements may have used any of our builds. Put on one zero, their energies agreed within 0.13 meV per atom in nine of ten, but about one magnetic run in fifty ended in another state."}, "notes": ["A learned potential took the relaxation's first steps, and DFT finished it. No distortion of lower symmetry was looked for, except any that an order of spins or orbitals brings, so the crystal may be unstable against one.", "The values with spin–orbit coupling rest on a further run, with no atom moved. All the others leave it out.", "The hull is built from a list of measured and predicted phases of these elements, in the same method. Most of those were relaxed by a learned potential and then loosely by DFT, which in a few left the potential's cell as it was.", "In our tests the cohesive energies of 22 transition metals missed by 0.4 eV per atom on average, and a compound carries its elements' errors in proportion.", "The states at the Fermi level are averaged over about 0.1 eV.", "A label such as Ag1 counts that element's sites, in the structure's order.", "The formation energy is relative to fcc Ag and fcc Au."], "values": {"formation_energy_eV_per_atom": -0.066, "energy_above_hull_meV_per_atom": 3, "cohesive_energy_eV_per_atom": 3.14, "band_gap_eV": 0.0, "states_at_fermi_level_per_eV_per_atom": 0.24, "unenhanced_sommerfeld_coefficient_mJ_per_K2_per_mol_of_atoms": 0.57, "density_g_per_cm3": 13.51, "volume_Å3_per_atom": 17.36, "magnetic_order": "none", "formation_energy_with_spin_orbit_eV_per_atom": -0.064, "band_gap_with_spin_orbit_eV": 0.0, "states_at_fermi_level_with_spin_orbit_per_eV_per_atom": 0.24, "dimensions_of_bonding": 3, "is_polar": false, "nearest_neighbours_Å": {"Ag–Ag": 2.9, "Ag–Au": 2.9, "Au–Au": 2.9}, "neighbours": {"Ag1": "4 Au at 2.90 Å and 8 Ag at 2.91 Å [cuboctahedron]", "Ag2": "6 Ag (4 at 2.90 and 2 at 2.91 Å) and 6 Au at 2.91 Å [cuboctahedron]", "Ag3": "6 Au (2 at 2.90, 2 at 2.91 and 2 at 2.92 Å) and 6 Ag (4 at 2.90 and 2 at 2.91 Å) [cuboctahedron]", "Au1": "4 Au at 2.90 Å and 8 Ag (4 at 2.91 and 4 at 2.92 Å) [cuboctahedron]", "Au2": "10 Ag (4 at 2.90 and 6 at 2.91 Å) and 2 Au at 2.90 Å [cuboctahedron]"}, "lowest_mixture_of_other_formulas": [{"formula": "Ag4Au3", "space_group": "Immm", "share_of_atoms": 0.7, "formation_energy_eV_per_atom": -0.074, "structure_is_from": "Alexandria"}, {"formula": "Ag3Au", "space_group": "Pm-3m", "share_of_atoms": 0.3, "formation_energy_eV_per_atom": -0.059, "structure_is_from": "the Materials Project"}], "energy_above_that_mixture_meV_per_atom": 3}, "structure": {"cell": {"a": 8.179, "b": 8.259, "c": 4.112}, "sites": [["Ag", "2a", 0, 0, 0], ["Ag", "4e", 0.25, 0.25, 0], ["Ag", "4j", 0, 0.249, 0.5], ["Au", "2b", 0.5, 0, 0], ["Au", "4h", 0.2498, 0, 0.5]], "relaxed_in": "r²SCAN", "before_relaxation": {"source": "a calculated one from the Alexandria database", "space_group": "Cmmm", "cell": {"a": 8.361, "b": 8.426, "c": 4.07}, "sites": [["Ag", "2a", 0, 0, 0], ["Ag", "4e", 0.25, 0.25, 0], ["Ag", "4j", 0, 0.249, 0.5], ["Au", "2b", 0.5, 0, 0], ["Au", "4h", 0.2499, 0, 0.5]]}}, "notes_on_the_results": {"notes": ["Another structure of this formula, one from Alexandria in space group I-4m2, lies 1 meV per atom above the crystal, which counts as a tie, and has nearly the same volume.", "No lower state came from starting with parallel spins.", "Its electrons could fill whole bands, but these overlap the next by at least 1.23 eV."]}, "run_times": {"relaxation_and_ground_state": ["The learned potential PET-MAD, first guess at the structure, which DFT may not use (8 atoms): 17 s on 4 vCPUs (AMD EPYC).", "r²SCAN single point, 5 runs (8 atoms): from 11 s (216 k-points, light settings) to 26 s (700 k-points) on 4 vCPUs (AMD EPYC), summing to 84 s.", "r²SCAN relaxation (8 atoms, 300 k-points, 7 steps): 11 s on 16 vCPUs (AMD EPYC).", "r²SCAN single point with band energies (8 atoms, 300 k-points, bands at 240 k-points): 8 s on 16 vCPUs (AMD EPYC).", "r²SCAN single point with density of states (8 atoms, 128 k-points, 1,024-point k-mesh for the density of states): 27 s on 4 vCPUs (AMD EPYC).", "r²SCAN+SOC single point with density of states (8 atoms, 128 k-points, 1,024-point k-mesh for the density of states): 29 s on 16 vCPUs (AMD EPYC).", "Together these used 21 vCPU-minutes."]}}